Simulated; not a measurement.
{"formula": "NbFeSb", "space_group": "F-43m", "property": "relaxed structure and ground state", "method": {"name": "r²SCAN", "program": "dft", "spin_orbit_shift_from": {"band gap": "r²SCAN+SOC", "formation energy": "r²SCAN+SOC"}, "in_general": "The crystal is relaxed with density functional theory in a plane-wave PAW code, using r²SCAN, a meta-GGA functional, with spin. DFT starts from a learned potential's guess (PET-MAD or PET-OMat) where that lies near the starting structure, and from the starting structure too where the guess goes far. A few collinear magnetic orders are tried wherever a moment survives, and the relaxation keeps the starting symmetry unless such an order lowers it. All this is at 0 K, for perfectly ordered crystals, without zero-point energy, spin–orbit coupling, a Hubbard U or long-range dispersion forces.", "caveats": ["r²SCAN puts the magnetic metals Cr, Fe and Co too low in energy beside many of their compounds, so one that has been made can seem unstable, most of all where that element is among its competing phases. In our tests, the formation energies of CoSb, Co₂P, Zr₂Co, HfCo₂, FeGe, FeSi and Cr₃Si lay about 0.1 to 0.2 eV per atom above measured ones, but those of Pt's alloys with Cr or Fe (CrPt₃, FePt, FePt₃ and Fe₃Pt) lay about as far below."]}, "notes": ["r²SCAN puts the magnetic metals Cr, Fe and Co too low in energy beside many of their compounds, so one that has been made can seem unstable, most of all where that element is among its competing phases. In our tests, the formation energies of CoSb, Co₂P, Zr₂Co, HfCo₂, FeGe, FeSi and Cr₃Si lay about 0.1 to 0.2 eV per atom above measured ones, but those of Pt's alloys with Cr or Fe (CrPt₃, FePt, FePt₃ and Fe₃Pt) lay about as far below."], "structure": {"cell": {"a": 5.925}, "sites": [["Nb", "4a", 0, 0, 0], ["Fe", "4c", 0.25, 0.25, 0.25], ["Sb", "4b", 0.5, 0.5, 0.5]], "relaxed_in": "r²SCAN", "starting_structure": "a calculated one from the Materials Project", "before_relaxation": {"space_group": "F-43m", "cell": {"a": 5.941}, "sites": [["Nb", "4a", 0, 0, 0], ["Fe", "4c", 0.25, 0.25, 0.25], ["Sb", "4b", 0.5, 0.5, 0.5]]}}, "values": {"volume_Å3_per_atom": 17.33, "density_g_per_cm3": 8.64, "formation_energy_eV_per_atom": -0.256, "cohesive_energy_eV_per_atom": 4.8, "band_gap_eV": 0.74, "least_direct_gap_eV": 1.39, "formation_energy_with_spin_orbit_eV_per_atom": -0.254, "band_gap_with_spin_orbit_eV": 0.74, "magnetic_order": "none"}, "notes_on_the_results": {"notes": ["Relaxed NbFeSb: space group F-43m, 3 atoms in the primitive cell, 17.33 Å³ per atom, 8.64 g/cm³", "Neighbours: Nb has 4 Fe at 2.57 Å and 6 Sb at 2.96 Å. Fe has 4 Nb at 2.57 Å and 4 Sb at 2.57 Å. Sb has 4 Fe at 2.57 Å and 6 Nb at 2.96 Å.", "Formation energy: −0.256 eV per atom, from bcc Nb (space group Im-3m), ferromagnetic bcc Fe (space group Im-3m) and rhombohedral Sb (space group R-3m).", "Magnetism: no moments survive from a start with parallel spins.", "Band gap (r²SCAN): 0.74 eV, indirect, from L to X. The least direct gap is 1.39 eV, at X.", "Band gap in r²SCAN, with spin–orbit coupling: 0.74 eV, against 0.74 eV without it. With it the least direct gap is 1.39 eV.", "In r²SCAN the coupling raises the formation energy by 0.002 eV per atom, to −0.254."]}, "run_times": {"this_calculation": ["r²SCAN single point, 4 runs (3 atoms): from 4 s (6×6×6 k-mesh) to 7 s (6×6×6 k-mesh, spin-polarised) on 4 vCPUs (AMD EPYC), summing to 21 s.", "r²SCAN relaxation (3 atoms, 7×7×7 k-mesh, 4 steps): 7 s on 4 vCPUs (AMD EPYC).", "r²SCAN single point with band energies, 2 runs (3 atoms, 432 k-points): 5 s (bands at 20 k-points) and 6 s (bands at 98 k-points) on 4 vCPUs (AMD EPYC).", "r²SCAN+SOC single point with band energies (3 atoms, 6×6×6 k-mesh, bands at 9 k-points): 6 s on 4 vCPUs (AMD EPYC).", "Together these used 3.0 vCPU-minutes."]}}